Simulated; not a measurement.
{"formula": "Ca2ScCrO6", "space_group": "P2_1/c", "property": "band gap", "method": {"name": "HSE06, without phonons or spin–orbit coupling", "program": "dft", "known_error": "In our tests on 44 magnetic insulators of 3d metals, HSE06 missed the measured gap, mostly an edge of absorption, by 0.7 eV on average, and was usually too wide."}, "notes": ["The least direct gap is taken within one spin.", "HSE06 can hold up moments and open a false gap in a compound that is really a metal, as many with one d electron or a mixed valence are.", "Coordinates of k are in the reciprocal axes of the conventional cell.", "The remaining notes are on the crystal's structure and ground state.", "r²SCAN+U can choose the wrong magnetic order, or give one to a crystal that really has none."], "values": {"band_gap_eV": 1.67, "gap_type": "indirect", "valence_top_at": "zone-boundary point k = (0.5, 0, 0)", "conduction_bottom_at": "Γ", "least_direct_gap_eV": 1.79, "least_direct_gap_at": "Γ", "sizes_of_the_largest_moments_within_atomic_spheres_μB": {"Cr": 0.92}}, "structure": {"cell": {"a": 5.346, "b": 5.494, "c": 9.327, "beta": 124.47}, "sites": [["Ca", "4e", 0.2599, 0.0494, 0.7512], ["Sc", "2a", 0, 0, 0], ["Cr", "2d", 0.5, 0, 0.5], ["O", "4e", 0.1816, 0.0241, 0.262], ["O", "4e", 0.2647, 0.6885, 0.0395], ["O", "4e", 0.3526, 0.216, 0.0448]], "relaxed_in": "r²SCAN+U (U = 1 eV on Cr)", "starting_structure": "a calculated one from the Alexandria database"}, "ground_state": {"method": "r²SCAN+U", "program": "dft", "energy_above_hull_meV_per_atom": 84, "band_gap_eV": 0.14, "magnetic_order": "ferromagnetic"}, "notes_on_the_results": {"notes": ["Both edges belong to the majority spin.", "The remaining notes are on the crystal's structure and ground state.", "The gap depends on the magnetic order: on the k-points of the final runs in r²SCAN+U, an order with opposed spins at +8.7 meV per Cr has a gap about 0.4 eV wider than the given order's."]}, "run_times": {"this_property": ["HSE06 single point with band energies, 2 runs (20 atoms, 36 k-points, spin-polarised): 61 s (bands at 7 k-points) and 61 s (bands at 5 k-points) on 16 vCPUs (AMD EPYC)."]}}